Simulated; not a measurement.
{"material": "amorphous Ni₆₂N₂₃Mo₁₅", "nominal_atomic_percent": {"Mo": 15.0, "N": 23.0, "Ni": 62.0}, "how_its_cells_were_made": "The learned potential PET-MAD-S 1.6 cooled 6 melts of about 100 atoms (starting temperature 2500 to 2800 K) at 55 to 61 K/ps, with its pressure corrected to DFT's, to 45% of their starting temperature, and then to 300 K in a few ps. VASP, in r²SCAN at one k-point, without spin, then relaxed each glass's atoms and volume at 0 K. Springs keep nitrogen atoms from pairing while a cell is hot, so a real melt might lose that nitrogen as gas. So fast a quench leaves more disorder than a real glass has, and the composition may really crystallise or unmix.", "cell": "Number 6 of 6. One cell's values scatter about the glass's.", "atoms_in_the_cell": {"Mo": 15, "N": 24, "Ni": 63}, "structure": {"method": "A learned potential's quench, relaxed in r²SCAN by VASP.", "cubic_cell_side_angstrom": 10.317, "positions_angstrom": {"Mo": [[7.71, 1.82, 5.32], [9.1, 1.6, 8.05], [3.44, 7.04, 3.95], [0.85, 5.7, 3.64], [5.21, 4.83, 9.13], [2.14, 4.39, 1.35], [8.02, 0.46, 0.69], [3.44, 8.29, 9.82], [4.75, 0.58, 7.68], [0.94, 6.06, 6.76], [0.42, 2.78, 9.83], [0.79, 8.62, 1.23], [5.35, 4.16, 1.73], [2.6, 1.78, 4.89], [5.53, 7.73, 7.61]], "N": [[2.68, 8.75, 3.73], [1.16, 0.66, 5.55], [6.52, 3.9, 0.11], [4.03, 10.09, 9.43], [0.77, 4.81, 10.23], [8.21, 3.02, 3.95], [4.63, 6.78, 9.13], [8.39, 0.08, 9.0], [9.19, 9.08, 0.86], [2.7, 5.71, 2.66], [4.9, 4.52, 7.2], [6.28, 0.81, 1.55], [1.96, 1.64, 10.21], [4.06, 0.8, 5.81], [1.45, 8.61, 9.66], [3.96, 4.7, 0.41], [0.4, 7.22, 2.48], [4.89, 3.18, 3.41], [7.6, 2.46, 7.17], [4.77, 2.25, 8.67], [2.15, 5.87, 5.24], [6.21, 9.58, 7.57], [9.53, 1.8, 0.82], [0.34, 7.95, 6.47]], "Ni": [[6.79, 2.24, 2.68], [2.56, 10.23, 6.63], [0.33, 0.67, 3.9], [5.76, 1.99, 0.09], [6.34, 5.45, 6.6], [3.78, 5.39, 6.04], [7.84, 3.98, 8.2], [3.35, 2.92, 10.02], [5.47, 8.42, 2.87], [6.32, 9.67, 5.6], [8.95, 6.61, 2.56], [1.77, 4.56, 8.57], [5.85, 2.88, 7.1], [5.62, 4.72, 4.27], [0.97, 1.32, 1.55], [2.38, 0.09, 2.98], [4.76, 0.43, 2.55], [7.57, 7.58, 6.32], [5.44, 9.77, 0.43], [5.25, 1.73, 4.61], [8.7, 9.97, 4.95], [5.56, 7.17, 5.03], [4.05, 6.42, 1.51], [7.44, 8.37, 1.5], [8.78, 5.57, 6.71], [9.6, 7.33, 5.09], [6.96, 10.3, 3.33], [3.57, 8.02, 6.38], [3.25, 0.57, 0.69], [9.19, 9.68, 2.65], [6.41, 6.34, 2.56], [3.41, 8.68, 1.85], [3.3, 2.3, 2.44], [0.09, 9.88, 6.62], [1.56, 8.34, 7.82], [10.24, 2.01, 5.76], [3.49, 3.3, 7.5], [10.19, 3.83, 7.29], [10.02, 9.53, 9.29], [9.88, 4.61, 1.38], [5.86, 7.2, 0.18], [7.17, 8.89, 9.27], [7.46, 6.43, 8.64], [0.99, 3.18, 3.29], [7.71, 5.88, 4.63], [7.57, 5.44, 0.55], [9.45, 7.6, 7.87], [1.13, 6.73, 9.75], [1.99, 0.2, 9.0], [7.58, 8.12, 3.95], [0.8, 8.55, 3.79], [1.68, 3.91, 5.66], [9.19, 2.19, 2.59], [3.07, 6.43, 8.13], [8.15, 3.02, 0.29], [8.07, 9.71, 7.25], [9.5, 4.13, 4.82], [7.89, 4.42, 2.81], [3.27, 4.2, 3.8], [9.6, 5.3, 9.13], [4.11, 9.62, 4.64], [1.43, 2.04, 7.62], [9.02, 7.37, 0.01]]}}, "density": {"method": "The volume that VASP's r²SCAN gave after the learned potential's quench.", "known_error": "Against 31 measured amorphous metals it was 3% high on average, and its root-mean-square error in a change was 9%.", "g_per_cm3": 8.28}, "resistivity": {"method": "Calculated by the Kubo–Greenwood formula, in r²SCAN without spin, by our plane-wave PAW DFT code, at 500 eV on a shifted 3×3×3 mesh. The formula's delta function is broadened to a half-width of 0.1 eV at 1/e of its height. The conductivity is averaged over the axes. The structure is VASP's relaxed one, with no thermal motion, so the temperature enters only by the Fermi function. Spin–orbit coupling, localisation beyond the cell, and a real sample's impurities, voids and surfaces are left out.", "known_error": "It narrowly missed our bar on 93 measured amorphous metals with under 40% of Mn, Fe and Co. It was about 10% low on average, and the root-mean-square error of the logarithm was 26% (32% among films), against 53% for one constant. By a split made afterwards, the 71 that are based on transition metals give 21% against 28%, with 83% of clearly different pairs in the right order, where our bar is 85%. All ten that measure over 300 µΩ cm came out at 0.4 to 0.7 of that. Only one of the 93 held nitrogen, and none was a boride or phosphide of an early transition metal.", "cautions": ["Some of these results are doubtful; see the notes after them."], "at_300_k_microohm_cm": 157.0, "at_other_broadenings_microohm_cm": {"0.05 eV": 156.0, "0.2 eV": 154.0, "0.4 eV": 148.0}, "notes_on_the_results": {"cautions": ["In this cell, the program found no broadening at which the conductivity is level at 300 K.", "Among the checked alloys that were calculated at 100 to 200 µΩ cm, one constant did as well as this method (22%), so a small difference from another such alloy may not be real."]}}, "density_of_states": {"method": "Our sums over the same levels, in r²SCAN without spin, by our plane-wave PAW DFT code, each broadened by exp(−x²/s²) with s = 0.15 eV, and counting both spins.", "known_error": "It wasn't checked against measurements. A measured Sommerfeld coefficient is larger than the bare one, by the electrons' coupling to vibrations and spins.", "at_the_fermi_level_per_ev_and_atom": 0.88}, "run_times": ["r²SCAN ground state and Kubo–Greenwood sums in our DFT code (102 atoms): 165 s on 16 vCPUs (AMD EPYC)."]}